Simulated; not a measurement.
{"formula": "CaEu(CN2)Cl2", "space_group": "Cm", "property": "band gap", "method": {"name": "HSE06, without phonons or spin–orbit coupling", "program": "our DFT code", "known_error": "In our tests on three rock-salt chalcogenides of divalent europium, HSE06's gap was 1 to 1.5 eV narrower than the measured one, and we have no test on its other compounds."}, "notes": ["The least direct gap is taken within one spin.", "With divalent europium this gap depends on the code: VASP's is usually about 0.3 eV narrower than our DFT code's.", "HSE06 with spin–orbit coupling isn't set up here for magnets.", "Coordinates of k are in the reciprocal axes of the conventional cell.", "The remaining notes are on the crystal's structure and ground state.", "r²SCAN can make the volume of a compound of divalent Eu 5% too small.", "r²SCAN puts europium's filled 4f states too high, so the real gap may be much wider than r²SCAN's.", "r²SCAN can choose the wrong magnetic order, or give one to a crystal that really has none."], "caution": "The crystal's structure or ground state is in some doubt; see the notes after the results.", "values": {"band_gap_eV": 3.39, "gap_type": "indirect, but nearly direct", "valence_top_at": "zone-boundary point k = (1, 0, 0)", "conduction_bottom_at": "Γ", "least_direct_gap_eV": 3.41, "least_direct_gap_at": "zone-boundary point k = (1, 0, 0)", "band_gap_with_spin_orbit_eV": null}, "structure": {"cell": {"a": 9.488, "b": 4.083, "c": 7.085, "beta": 98.25}, "sites": [["Ca", "2a", 0, 0, 0], ["Eu", "2a", 0.3684, 0, 0.5429], ["C", "2a", 0.6865, 0, 0.7836], ["N", "2a", 0.5693, 0, 0.8384], ["N", "2a", 0.8038, 0, 0.7294], ["Cl", "2a", 0.059, 0, 0.4143], ["Cl", "2a", 0.3149, 0, 0.1194]], "relaxed_in": "r²SCAN", "starting_structure": "a calculated one from the Open Quantum Materials Database"}, "ground_state": {"method": "r²SCAN", "program": "our DFT code", "energy_above_hull_meV_per_atom": 6, "band_gap_eV": 1.34, "magnetic_order": "ferromagnetic", "kind_of_order_is_decided_in_this_method": false}, "notes_on_the_results": {"notes": ["Both edges belong to the majority spin.", "The remaining notes are on the crystal's structure and ground state.", "The magnetic order is undecided, since the lowest states are too close to rank with confidence.", "The gap depends on the order: in r²SCAN and on the same k-points, another state, with opposed spins and no net moment, has a gap that is 0.09 eV wider."]}, "run_times": {"this_property": ["Our DFT code, HSE06 single point with band energies (7 atoms, 60 k-points, bands at 5 k-points, spin-polarised): 18 s on 16 vCPUs (Intel Xeon)."]}}